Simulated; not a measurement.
{"formula": "CaAl2O4", "space_group": "P6_3", "property": "quasiparticle band gap", "method": {"name": "G₀W₀ from r²SCAN, without phonons or spin–orbit coupling", "program": "dft", "known_error": "In our tests on 11 crystals to which it gave over 7 eV, G₀W₀ from r²SCAN missed the measured band gap by 0.45 eV on average and by up to 0.9, and was too wide in all five oxides and too narrow in three of four fluorides."}, "notes": ["Excitons absorb light below this gap: by some tens of meV in a covalent semiconductor, by up to several tenths of an eV in an oxide, and by 1 to 4 eV where molecular ions or separate groups, such as NO₂⁻ or VO₄³⁻, hold them.", "The DFT code gives the quasiparticle levels, and our own scripts extrapolate them in plane waves and k-points and interpolate them onto a denser mesh of k-points.", "The remaining notes are on the crystal's structure and ground state.", "A real form can lie above another if it is made at high pressure or temperature. DFT can also misrank two forms, as r²SCAN puts rutile above anatase, and hcp Co above bcc."], "caution": "The crystal's structure or ground state is in some doubt; see the notes after the results.", "structure": {"cell": {"a": 8.745, "c": 8.094}, "sites": [["Ca", "2a", 0, 0, 0], ["Ca", "2b", "1/3", "2/3", 0.0031], ["Ca", "2b", "1/3", "2/3", 0.5708], ["Al", "6c", 0.0207, 0.3392, 0.705], ["Al", "6c", 0.0278, 0.3419, 0.3118], ["O", "6c", 0.0984, 0.553, 0.787], ["O", "6c", 0.111, 0.2244, 0.8033], ["O", "6c", 0.1216, 0.3837, 0.5092], ["O", "6c", 0.2081, 0.7909, 0.1768]], "relaxed_in": "r²SCAN", "starting_structure": "a calculated one from the Materials Project"}, "values": {"band_gap_eV": 7.35, "gap_type": "direct", "valence_top_at": "Γ", "conduction_bottom_at": "Γ", "least_direct_gap_eV": 7.35, "numerical_error_eV": 0.09, "quasiparticle_weight_at_valence_top": 0.8, "quasiparticle_weight_at_conduction_bottom": 0.86, "gap_between_the_same_states_in_r²SCAN_eV": 4.97, "gap_between_the_same_states_with_bare_exchange_eV": 14.2}, "ground_state": {"method": "r²SCAN", "program": "dft", "energy_above_hull_meV_per_atom": 20, "band_gap_eV": 4.97, "magnetic_order": "none"}, "notes_on_the_results": {"notes": ["On 12 k-points, with the screening and the empty bands cut off at 100 eV, G₀W₀'s gap is an unconverged 6.77 eV. Extrapolating the mesh, from 8 and 12 points, changes that by −0.01 eV. Extrapolating the basis, by runs with harder PAW files and cutoffs of up to 260 eV on a coarser mesh, and by a remainder that is fitted to higher cutoffs in small cells, changes it by +0.59 eV. The numerical error is about ±0.09 eV, mostly from the basis.", "The remaining notes are on the crystal's structure and ground state.", "The crystal lies 20 meV per atom above another structure of this formula, one from the Materials Project in space group P2_1/m."]}, "run_times": {"this_property": ["G₀W₀@r²SCAN quasiparticle energies with their ground state, 3 runs (42 atoms): from 32 s (2×2×2 k-mesh, 1,337 bands, 100 eV screening cutoff) to 47 s (12 k-points, 1,337 bands, 100 eV screening cutoff) on 16 vCPUs (AMD EPYC), summing to 2.0 min.", "G₀W₀@r²SCAN quasiparticle energies with their ground state, 2 runs (42 atoms, 1 k-point): 28 s (1,337 bands, 100 eV screening cutoff) and 49 s (1,478 bands, 105 eV screening cutoff) on 4 vCPUs (AMD EPYC).", "G₀W₀@r²SCAN quasiparticle energies with their ground state (42 atoms, 1 k-point, 5,271 bands, 260 eV screening cutoff): 2.2 min on 60 vCPUs (Intel Xeon).", "r²SCAN single point with band energies (42 atoms, 3×3×3 k-mesh, bands at 2 k-points): 20 s on 4 vCPUs (AMD EPYC).", "Together these used 2.8 vCPU-hours."]}}